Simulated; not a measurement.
{"formula": "C14H14S2", "space_group": "P2_1/c", "property": "spin–orbit splittings at the band edges", "method": {"name": "r²SCAN with spin–orbit coupling", "program": "dft", "known_error": "In our tests on 11 semiconductors with no atom heavier than tellurium, r²SCAN's split-off energies were typically 5% under the measured ones (in Carrier and Wei, arXiv:cond-mat/0403409), while its gaps are usually too narrow, and its spin splittings have had only one test against measurement (Sakano et al., arXiv:1205.3005)."}, "notes": ["The bands, and so the gap, were made self-consistent with spin–orbit coupling, with no atom moved.", "The crystal has an inversion, which with time reversal keeps every level twofold, so no band's spins are split.", "Coordinates of k are in the reciprocal axes of the conventional cell.", "The remaining notes are on the crystal's structure and ground state.", "In a crystal of molecules, the gap in r²SCAN+rVV10 was typically 35 to 45% narrower than by G₀W₀ in our tests."], "values": {"r²SCAN_gap_without_the_coupling_eV": 3.49, "r²SCAN_gap_with_the_coupling_eV": 3.49, "valence_top_at": "zone-boundary point k = (0.5, 0, 0)", "conduction_bottom_at": "zone-boundary point k = (0.5, 0, 0)", "valence_spin_splitting_meV": 0, "valence_spin_splitting_coefficient_α_eV_Å": 0, "conduction_spin_splitting_meV": 0, "conduction_spin_splitting_coefficient_α_eV_Å": 0}, "structure": {"cell": {"a": 5.81, "b": 7.243, "c": 13.881, "beta": 97.09}, "sites": [["C", "4e", 0.0387, 0.0384, 0.3309], ["C", "4e", 0.0685, 0.0287, 0.233], ["C", "4e", 0.1092, 0.0567, 0.0139], ["C", "4e", 0.206, 0.5311, 0.9017], ["C", "4e", 0.2692, 0.5515, 0.7056], ["C", "4e", 0.4053, 0.6122, 0.8742], ["C", "4e", 0.4372, 0.6227, 0.777], ["H", "4e", 0.0653, 0.5852, 0.3202], ["H", "4e", 0.0716, 0.1816, 0.0532], ["H", "4e", 0.1177, 0.6014, 0.1488], ["H", "4e", 0.1866, 0.0993, 0.9496], ["H", "4e", 0.1826, 0.5241, 0.9779], ["H", "4e", 0.4067, 0.1851, 0.7441], ["H", "4e", 0.4644, 0.1682, 0.571], ["S", "4e", 0.3357, 0.5723, 0.5857]], "relaxed_in": "r²SCAN+rVV10", "starting_structure": "a measured one from the Crystallography Open Database"}, "ground_state": {"method": "r²SCAN+rVV10", "program": "dft", "energy_above_hull_meV_per_atom": 135, "magnetic_order": "none"}, "notes_on_the_results": {"notes": ["Without the coupling, neither edge is a threefold level that lies clear of the other bands, so no split-off energy is given.", "The remaining notes are on the crystal's structure and ground state.", "Its volume ends 6% smaller than in the measured structure from which it began. The calculation leaves out thermal and zero-point expansion."]}, "run_times": {"this_property": ["r²SCAN single point, 2 runs (60 atoms): 9 s (16 k-points) and 17 s (72 k-points) on 16 vCPUs (Intel Xeon).", "r²SCAN single point with band energies, 3 runs (60 atoms, 16 k-points): from 7 s (bands at 20 k-points) to 29 s (bands at 56 k-points) on 16 vCPUs, summing to 47 s.", "r²SCAN+SOC single point with band energies (60 atoms, 16 k-points, with a search for the band edges over many further k-points): 28 s on 16 vCPUs (Intel Xeon).", "Together these used 27 vCPU-minutes."]}}